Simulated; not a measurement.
{"formula": "PbCrSeO6", "space_group": "C2", "property": "orbital make-up of the electronic states", "method": {"name": "r²SCAN, with Löwdin's projections of the states", "program": "our DFT code", "known_error": "In our tests on 61 crystals, our DFT code and VASP agreed within 0.05 eV on a centre and 1 point on a share nine times in ten, but another choice of orbitals often changes a share by 10 to 60% of itself, and typically moves a centre by 0.1 eV, or by 0.3 for an early metal's d and 0.7 for a metal's p."}, "notes": ["Our DFT code projects the states on free atoms' orbitals, made orthogonal by Löwdin's method, and our own script averages over energy, so counts and shares are approximate.", "A shell's centre is the mean energy of the middle 80% of its filled states, over all its element's atoms, and its marks are the means around their 10% and 90% points. Its count includes its share of the bonds, so a formally empty shell has one too.", "What a shell has below the lowest energy that is counted, as in the 2s bands of N, O and F, is left out, so its count can be short.", "Energies are from the valence-band top, and states are counted down to −12 eV, or −17 for Pb 6s. A shell may have gaps between its marks, so its centre is a mean and needn't be a level. Weight in a distant band can pull a mark far out, and the centre too.", "The shares of the highest filled and the lowest empty state are means over any states that are degenerate with them. Those within 0.3 eV can differ, since a flatter band nearby can outweigh that state.", "The rest of the states lies in shells that aren't named, such as most elements' outer s, or in no orbital, as between the atoms. Most metals' empty p shells aren't projected on, so their neighbours' counts and shares take in part of that weight.", "These states are calculated without spin–orbit coupling, which would split Pb 6p and Se 4p.", "The remaining notes are on the crystal's structure and ground state.", "r²SCAN can choose the wrong magnetic order, or give one to a crystal that really has none."], "caution": "The crystal's structure or ground state is in some doubt; see the notes after the results.", "structure": {"cell": {"a": 5.035, "b": 8.472, "c": 5.406, "beta": 91.53}, "sites": [["Pb", "2a", 0, 0, 0], ["Cr", "2b", 0, 0.6693, 0.5], ["Se", "2b", 0, 0.3261, 0.5], ["O", "4c", 0.1163, 0.4855, 0.6903], ["O", "4c", 0.1814, 0.1879, 0.6915], ["O", "4c", 0.2065, 0.7992, 0.6948]], "relaxed_in": "r²SCAN", "starting_structure": "a calculated one from the Alexandria database"}, "values": {"filled_shells": {"Pb 6s": {"electrons_per_atom": 1.9, "centre_eV": -5.57, "lower_mark_eV": -8.1, "upper_mark_eV": -1.0}, "Pb 6p": {"electrons_per_atom": 0.8, "centre_eV": -4.1, "lower_mark_eV": -7.2, "upper_mark_eV": -1.9}, "Cr 3d": {"electrons_per_atom": 3.9, "centre_eV": -2.95, "lower_mark_eV": -6.3, "upper_mark_eV": -0.3}, "Se 4p": {"electrons_per_atom": 1.4, "centre_eV": -7.14, "lower_mark_eV": -7.8, "upper_mark_eV": -4.7}, "O 2p": {"electrons_per_atom": 4.8, "centre_eV": -3.56, "lower_mark_eV": -7.1, "upper_mark_eV": -1.5}}, "shares_within_0.3_eV_of_the_valence_band_top_percent": {"Cr 3d": 48, "O 2p": 43, "Pb 6s": 4, "Pb 6p": 1, "Se 4p": 1, "the rest": 4}, "shares_within_0.3_eV_of_the_conduction_band_bottom_percent": {"Cr 3d": 59, "O 2p": 34, "Pb 6p": 2, "Pb 6s": 1, "Se 4p": 1, "the rest": 4}, "shares_of_the_highest_filled_state_percent": {"O 2p": 47, "Cr 3d": 45, "Pb 6s": 4, "Pb 6p": 1, "the rest": 3}, "shares_of_the_lowest_empty_state_percent": {"Cr 3d": 61, "O 2p": 31, "Pb 6p": 3, "Se 4p": 1, "the rest": 4}}, "ground_state": {"method": "r²SCAN", "program": "our DFT code", "energy_above_hull_meV_per_atom": 111, "magnetic_order": "antiferromagnetic"}, "notes_on_the_results": {"notes": ["The remaining notes are on the crystal's structure and ground state.", "Without a U, the gap in r²SCAN of a compound with moments on an open d shell can be several times too narrow."]}, "run_times": {"this_property": ["Our DFT code, r²SCAN single point with density of states (18 atoms, 144 k-points, 770-point k-mesh for the density of states, spin-polarised): 3.1 min on 16 vCPUs (Intel Xeon)."]}}